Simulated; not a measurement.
{"formula": "GaSeS", "space_group": "P1", "property": "Raman spectrum", "method": {"name": "harmonic modes at Γ, from force constants by displacements in r²SCAN+rVV10, and Born charges and Raman tensors by perturbation theory in r²SCAN, with Placzek's formula for a powder's areas at 532 nm and 300 K, off resonance", "program": "The DFT code, with our own scripts for the modes, their symmetries and their areas", "known_error": "In our tests on 40 insulators, half of 110 measured Raman lines were met within 1.4%, and nine in ten within 7%; the line of largest area was the one that is measured strongest in 8 of 10 crystals (whose spectra we took from memory), and no efficiency was set against a measured one."}, "notes": ["Strongest means of largest area. Widths aren't calculated, and a narrow line may stand taller.", "Only a few kinds of bond are examined in naming a mode's motion, so it may also stretch others.", "Stability away from Γ wasn't calculated.", "The remaining notes are on the crystal's structure and ground state.", "The gap in r²SCAN+rVV10 is typically 20 to 30% too narrow, by our tests."], "caution": "Some of these results are doubtful; see the notes after them.", "structure": {"cell": {"a": 3.754, "b": 5.849, "c": 6.846, "alpha": 70.49, "beta": 85.71, "gamma": 80.56}, "sites": [["Ga", "1a", 0, 0, 0], ["Ga", "1a", 0.3156, 0.5752, 0.7415], ["Se", "1a", 0.8247, 0.6757, 0.4974], ["Se", "1a", 0.9075, 0.091, 0.3173], ["S", "1a", 0.1682, 0.5984, 0.0521], ["S", "1a", 0.4832, 0.1596, 0.789]], "relaxed_in": "r²SCAN+rVV10", "starting_structure": "a calculated one from the Alexandria database"}, "values": {"lines_allowed_by_symmetry": 15, "strongest_line_cm-1": 86, "strongest_line_percent_of_area": 23, "strongest_line_efficiency_1e-9_per_cm_per_sr": 5600, "total_efficiency_1e-9_per_cm_per_sr": 24000, "lines": [{"frequency_cm-1": 68, "symmetry": "A", "area_percent_of_strongest": 7, "kinetic_energy_and_motion": "Ga 47%, Se 47%"}, {"frequency_cm-1": 76, "symmetry": "A", "area_percent_of_strongest": 39, "kinetic_energy_and_motion": "Se 63%, Ga 30%"}, {"frequency_cm-1": 86, "symmetry": "A", "area_percent_of_strongest": 100, "kinetic_energy_and_motion": "Se 39%, S 37%, Ga 24%"}, {"frequency_cm-1": 102, "symmetry": "A", "area_percent_of_strongest": 19, "kinetic_energy_and_motion": "S 62%, Se 22%, Ga 16%"}, {"frequency_cm-1": 116, "symmetry": "A", "area_percent_of_strongest": 14, "kinetic_energy_and_motion": "Ga 46%, Se 36%, S 18%"}, {"frequency_cm-1": 160, "symmetry": "A", "area_percent_of_strongest": 3, "kinetic_energy_and_motion": "Ga 73%, S 23%"}, {"frequency_cm-1": 205, "symmetry": "A", "area_percent_of_strongest": 39, "kinetic_energy_and_motion": "Se 58%, Ga 27%"}, {"frequency_cm-1": 215, "symmetry": "A", "area_percent_of_strongest": 8, "kinetic_energy_and_motion": "Se 50%, Ga 47%"}, {"frequency_cm-1": 234, "symmetry": "A", "area_percent_of_strongest": 21, "kinetic_energy_and_motion": "Se 43%, S 41%, Ga 16%"}, {"frequency_cm-1": 255, "symmetry": "A", "area_percent_of_strongest": 84, "kinetic_energy_and_motion": "Se 41%, S 36%, Ga 22%; stretches Ga–S"}, {"frequency_cm-1": 263, "symmetry": "A", "area_percent_of_strongest": 53, "kinetic_energy_and_motion": "Se 50%, S 36%; stretches Ga–S"}, {"frequency_cm-1": 285, "symmetry": "A", "area_percent_of_strongest": 3, "kinetic_energy_and_motion": "Ga 46%, S 41%; stretches Ga–S"}, {"frequency_cm-1": 319, "symmetry": "A", "area_percent_of_strongest": 6, "kinetic_energy_and_motion": "S 72%, Ga 25%; stretches Ga–S"}, {"frequency_cm-1": 367, "symmetry": "A", "area_percent_of_strongest": 31, "kinetic_energy_and_motion": "S 74%, Ga 25%; stretches Ga–S"}, {"frequency_cm-1": 399, "symmetry": "A", "area_percent_of_strongest": 6, "kinetic_energy_and_motion": "S 74%, Ga 26%; stretches Ga–S"}], "optical_modes_by_where_symmetry_allows_them": {"Raman and infrared": "15A"}, "mean_electronic_permittivity": 6.93}, "ground_state": {"method": "r²SCAN+rVV10", "program": "dft", "energy_above_hull_meV_per_atom": 92, "magnetic_order": "none"}, "notes_on_the_results": {"notes": ["The line at 255 cm⁻¹ is 84% as strong as the strongest, so a small error could make them change places.", "In the vibration at 86 cm⁻¹, with the largest move of an atom taken as 0.1 Å, the first-order changes of length include 0.00 to +0.02 Å for Ga–S (2.20 to 2.38 Å long, and changing most at 2.38).", "For the three strongest lines, the sites with at least 15% of the kinetic energy are: S1 (33%), Se1 (23%) and Se2 (17%) in the A line at 86 cm⁻¹; S2 (35%), Se1 (29%) and Ga1 (15%) in the A line at 255 cm⁻¹; S2 (35%), Se1 (29%) and Se2 (21%) in the A line at 263 cm⁻¹. An element's sites are numbered in the structure's order.", "With a least direct gap of only 1.22 eV in r²SCAN+rVV10, the Raman strengths are rough, and in our test a gap of 1.2 eV gave ZnO the wrong strongest line. They grow fast as a gap narrows, so any error in the gap shows in them, and a laser of 2.33 eV that is near the real gap, or above it, gives other strengths, by resonance.", "Polar modes are given at their transverse frequencies, with only the Raman area that is scattered within about 15 cm⁻¹ of those. Their longitudinal and oblique waves scatter at other frequencies, up to 421 cm⁻¹, and are left out of the lines, the total and the shares."]}, "run_times": {"this_property": ["r²SCAN+rVV10 finite-difference Γ-point phonons with their ground state (6 atoms, 160 k-points): 1.8 min on 16 vCPUs (Intel Xeon).", "r²SCAN DFPT permittivity and Born charges with their ground state (6 atoms, 160 k-points, further k-points of its own for the field's response): 51 s on 16 vCPUs (Intel Xeon).", "r²SCAN DFPT Raman tensors and χ⁽²⁾ with their ground state (6 atoms, 96 k-points, 462-point k-mesh for the density and further k-points of its own for the field's response): 9.4 min on 16 vCPUs (Intel Xeon).", "Together these used 3.2 vCPU-hours."]}}